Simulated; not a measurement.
{"formula": "CsCd2MnBr8", "space_group": "P-1", "property": "orbital make-up of the electronic states", "method": {"name": "r²SCAN+U+rVV10 (U = 1.7 eV on Mn), with Löwdin's projections of the states", "program": "our DFT code", "known_error": "In our tests on eleven compounds of Cr to Ni, VASP's U, which acts on other orbitals than our DFT code's, gave the d states 1 to 9 points more of the valence edge, in one made the lowest empty state another band's, and moved the d states' centre up by up to 0.4 eV and the anion's p down by up to 0.6 in the five where those were compared, while another choice of orbitals often changes a share by 10 to 60% of itself."}, "notes": ["Our DFT code projects the states on free atoms' orbitals, made orthogonal by Löwdin's method, and our own script averages over energy, so counts and shares are approximate.", "A shell's centre is the mean energy of the middle 80% of its filled states, over all its element's atoms, and its marks are the means around their 10% and 90% points. Its count includes its share of the bonds, so a formally empty shell has one too.", "In our tests against measurement (in arXiv:1505.05245 and arXiv:2007.11150), r²SCAN put the d states of Zn and Cd 1.6 to 3.2 eV too high.", "Energies are from the valence-band top, and states are counted down to −12 eV, or −17 for Cs 5p, Cd 4d and Br 4p. A shell may have gaps between its marks, so its centre is a mean and needn't be a level. Weight in a distant band can pull a mark far out, and the centre too.", "The U lowers the filled states of the shell that it acts on and raises the empty ones, so these figures depend on its size.", "The shares of the highest filled and the lowest empty state are means over any states that are degenerate with them. Those within 0.3 eV can differ, since a flatter band nearby can outweigh that state.", "The rest of the states lies in shells that aren't named, such as most elements' outer s, or in no orbital, as between the atoms. Most metals' empty p shells aren't projected on, so their neighbours' counts and shares take in part of that weight.", "The empty d shell of Cs isn't projected on, so the other atoms' shares take in part of that weight.", "These states are calculated without spin–orbit coupling, which would split Br 4p and Cs 5p.", "The remaining notes are on the crystal's structure and ground state.", "In our tests on five chlorides and bromides, the gap in r²SCAN with a U was up to 1.5 eV too narrow.", "r²SCAN+U+rVV10 can choose the wrong magnetic order, or give one to a crystal that really has none."], "caution": "The crystal's structure or ground state is in some doubt; see the notes after the results.", "structure": {"cell": {"a": 7.258, "b": 6.646, "c": 9.478, "alpha": 74.44, "beta": 82.74, "gamma": 60}, "sites": [["Cs", "1a", 0, 0, 0], ["Cd", "2i", 0.4571, 0.2903, 0.3368], ["Mn", "1b", 0, 0, 0.5], ["Br", "2i", 0.1707, 0.6731, 0.72], ["Br", "2i", 0.2285, 0.1937, 0.5651], ["Br", "2i", 0.2998, 0.7684, 0.344], ["Br", "2i", 0.344, 0.3163, 0.0855]], "relaxed_in": "r²SCAN+U+rVV10 (U = 1.7 eV on Mn)", "starting_structure": "a calculated one from the Alexandria database"}, "values": {"filled_shells": {"Cs 5p": {"electrons_per_atom": 6.0, "centre_eV": -6.74, "lower_mark_eV": -6.8, "upper_mark_eV": -6.7}, "Cd 4d": {"electrons_per_atom": 10.0, "centre_eV": -7.46, "lower_mark_eV": -7.6, "upper_mark_eV": -7.3}, "Mn 3d": {"electrons_per_atom": 5.2, "centre_eV": -3.94, "lower_mark_eV": -4.7, "upper_mark_eV": -1.8}, "Br 4p": {"electrons_per_atom": 5.5, "centre_eV": -1.71, "lower_mark_eV": -3.8, "upper_mark_eV": -0.4}}, "shares_within_0.3_eV_of_the_valence_band_top_percent": {"Br 4p": 95, "Mn 3d": 3, "Cd 4d": 1, "the rest": 1}, "shares_within_0.3_eV_of_the_conduction_band_bottom_percent": {"Br 4p": 73, "Mn 3d": 25, "the rest": 2}, "shares_of_the_highest_filled_state_percent": {"Br 4p": 98, "Cd 4d": 1, "the rest": 1}, "shares_of_the_lowest_empty_state_percent": {"Br 4p": 73, "Mn 3d": 24, "the rest": 3}}, "ground_state": {"method": "r²SCAN+U+rVV10", "program": "our DFT code", "energy_above_hull_meV_per_atom": 93, "magnetic_order": "antiferromagnetic", "kind_of_order_is_decided_in_this_method": false}, "notes_on_the_results": {"notes": ["The highest energy at which Cs 5p holds most of the states is −6.67 eV, and the next band begins 1.75 eV above that.", "The remaining notes are on the crystal's structure and ground state.", "The crystal's relaxation moved far from the starting structure.", "The magnetic order is undecided, since the lowest states are too close to rank with confidence.", "The electrons with a U may settle in several states, and this is the lowest that a search found in this cell."]}, "run_times": {"this_property": ["Our DFT code, r²SCAN+U+rVV10 single point with density of states (24 atoms, 60 k-points, 240-point k-mesh for the density of states, spin-polarised): 3.6 min on 16 vCPUs (Intel Xeon)."]}}